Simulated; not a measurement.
{"formula": "Ni2ZrSi", "space_group": "P6_3/mmc", "property": "band gap", "method": {"name": "HSE06, without phonons or spin–orbit coupling", "program": "dft", "known_error": "In our tests HSE06 closed several narrow gaps, of up to 0.3 eV, and an optical one of 0.75 eV. A zero can also be false where the real crystal has a lower symmetry."}, "caution": "The crystal's structure or ground state is in some doubt; see the notes after the results.", "values": {"band_gap_eV": 0.0}, "structure": {"cell": {"a": 3.948, "c": 8.135}, "sites": [["Ni", "4f", "1/3", "2/3", 0.58], ["Zr", "2c", "1/3", "2/3", 0.25], ["Si", "2a", 0, 0, 0]], "relaxed_in": "r²SCAN", "starting_structure": "a calculated one from the Alexandria database"}, "ground_state": {"method": "r²SCAN", "program": "dft", "energy_above_hull_meV_per_atom": 44, "band_gap_eV": 0.0, "magnetic_order": "ferromagnetic", "kind_of_order_is_decided_in_this_method": false}, "notes_on_the_results": {"notes": ["Neither spin has a gap at the Fermi level in HSE06.", "The remaining notes are on the crystal's structure and ground state.", "The magnetic order is undecided, since the lowest states are too close to rank with confidence. DFT often gives a metal weak moments that the real one lacks, so this one's may not be real."]}, "run_times": {"this_property": ["HSE06 single point with band energies (8 atoms, 196 k-points, bands at 6 k-points, spin-polarised): 61 s on 16 vCPUs (AMD EPYC)."]}}